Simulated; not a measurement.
{"formula": "SrCu2O2", "space_group": "I4_1/amd", "property": "vacancy", "of": {"defect": "Sr vacancy", "charge": 0}, "method": {"name": "r²SCAN supercell, relaxed in a fixed cell", "program": "dft", "known_error": "In 25 pure metals the vacancy's energy was 0.3 eV from the measured one on average and up to 1.1 eV off, and five vacancies other than O's in compounds with a gap were 0.2 to 1.1 eV too low; no alloy or metallic compound was checked, and of magnetic compounds only two oxides, whose O vacancies were 0.3 and 0.9 eV too high."}, "notes": ["It is in a supercell of 80 atoms that repeats every 10.9 Å.", "In the compound the chemical potential of Sr is at most its element's, and wherever it is lower, the vacancy costs less by as much.", "Only the neutral defect was calculated, though in a crystal with a gap a charged one may cost less.", "The remaining notes are on the crystal's structure and ground state.", "r²SCAN binds monovalent Cu in oxides too weakly against divalent Cu and the metal, by about 0.1 eV for each Cu atom in our test against measurement. So it makes Cu₂O unstable against CuO and Cu, though the real one is stable.", "r²SCAN puts Cu's and Ag's filled d levels too high, so such a compound's gap is typically 0.8 to 1.5 eV too narrow, and can close."], "caution": "Some of these results are doubtful; see the notes after them.", "values": {"formation_energy_with_its_atom_put_in_its_element_eV": 5.5, "the_same_with_no_atom_moved_eV": 6.76, "element_as": "fcc Sr (space group Fm-3m, ferromagnetic in r²SCAN, unlike the real metal; the moments lower that metal by about 8 meV per Sr atom)", "change_of_net_moment_muB": 1.9}, "structure": {"origin_choice": 2, "cell": {"a": 5.459, "c": 9.795}, "sites": [["Sr", "4a", 0, 0.75, 0.125], ["Cu", "8d", 0, 0, 0.5], ["O", "8e", 0, 0.25, 0.1251]], "relaxed_in": "r²SCAN", "starting_structure": "a calculated one from the Materials Project"}, "ground_state": {"method": "r²SCAN", "program": "dft", "energy_above_hull_meV_per_atom": 29, "magnetic_order": "none"}, "notes_on_the_results": {"notes": ["Relaxing moves the nearest atoms: 6 O by 0.28 Å outwards on average.", "The crystal's gap in r²SCAN is 2.12 eV, and the vacancy leaves 2.0 holes in the valence band or near it.", "Many real oxides, nitrides and halides trap a hole on one or two anions beside a cation's vacancy, and a functional without exact exchange tends to spread it. So such a vacancy's empty levels may lie much deeper in the gap, and nothing here shows that it is a shallow acceptor.", "A learned potential (PET-OMat) gave DFT its first guess, and found no other low minimum by pushing the atoms around this vacancy. From the undistorted crystal, DFT reached the same energy. Three further starting structures for DFT had a new bond between two of the vacancy's anions. Those gave no clearly lower form."]}, "run_times": {"this_property": ["The learned potential PET-OMat, relaxations of a supercell with a vacancy (79 atoms, 1 defect position): 46 s on 16 vCPUs (AMD EPYC).", "r²SCAN relaxation in a fixed cell, 11 runs (9 k-points): from 43 s (80 atoms, 5 steps) to 2.5 min (79 atoms, 12 steps) on 16 vCPUs (AMD EPYC), summing to 15 min.", "r²SCAN single point, 22 runs (79 atoms, spin-polarised): from 45 s to 2.6 min (both of those: 9 k-points) on 16 vCPUs (AMD EPYC), summing to 36 min.", "r²SCAN single point, 2 runs (10 atoms): 6 s (72 k-points) and 8 s (128 k-points) on 4 vCPUs (AMD EPYC).", "Together these used 14 vCPU-hours.", "Its runs, timed or not, include those on the perfect crystal, but not any shared ones behind its element's energy."]}}